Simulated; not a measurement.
{"formula": "CeCrOS2", "space_group": "C2/m", "property": "band gap", "method": {"name": "HSE06, without phonons or spin–orbit coupling", "program": "dft", "known_error": "In our tests on 44 magnetic insulators of 3d metals, HSE06 missed the measured gap, mostly an edge of absorption, by 0.7 eV on average, and was usually too wide."}, "notes": ["The least direct gap is taken within one spin.", "HSE06's band edges were sought on its k-mesh, at points where the ground state's bands lie at or near their edges, and where its own levels pointed to a narrower gap. So a place that symmetry doesn't fix is usually taken from those bands, and is only rough.", "HSE06 can hold up moments and open a false gap in a compound that is really a metal, as many with one d electron or a mixed valence are.", "Coordinates of k are in the reciprocal axes of the conventional cell.", "The remaining notes are on the crystal's structure and ground state.", "r²SCAN leaves the 4f electron of trivalent Ce at the Fermi level, which can make an insulator a metal. A partly filled 4f shell has several states in r²SCAN, and a calculation can end in one that is up to 0.1 eV per atom above the lowest.", "Without a U, r²SCAN can turn an insulating sulfide or selenide with moments into a metal, as r²SCAN did GaV₄S₈ in our tests, though most such metals had no gap in HSE06 either.", "r²SCAN can give a metal moments that are too large, or that the real one lacks, and can choose the wrong order."], "caution": "Some of these results are doubtful; see the notes after them.", "structure": {"cell": {"a": 11.467, "b": 3.722, "c": 7.96, "beta": 90.09}, "sites": [["Ce", "4i", 0.2326, 0, 0.7064], ["Cr", "2a", 0, 0, 0], ["Cr", "2d", 0, 0.5, 0.5], ["O", "4i", 0.333, 0, 0.4398], ["S", "4i", 0.0425, 0, 0.3022], ["S", "4i", 0.3644, 0, 0.0297]], "relaxed_in": "r²SCAN", "starting_structure": "a measured one from the Crystallography Open Database"}, "values": {"band_gap_eV": 0.98, "gap_type": "indirect", "valence_top_at": "zone-boundary point k = (0, 0, 0.5)", "conduction_bottom_at": "near k = (1, 0.42, −0.5)", "least_direct_gap_eV": 1.54, "least_direct_gap_at": "near k = (1, 0.42, −0.5)"}, "ground_state": {"method": "r²SCAN", "program": "dft", "energy_above_hull_meV_per_atom": 0, "band_gap_eV": 0.0, "magnetic_order": "ferromagnetic", "kind_of_order_is_decided_in_this_method": false}, "notes_on_the_results": {"notes": ["Both edges belong to the majority spin.", "HSE06's state is the lower of two that were found with the d or f orbitals filled differently, by 8 meV per atom.", "The structure was relaxed as a metal's, since r²SCAN leaves it no gap.", "The remaining notes are on the crystal's structure and ground state.", "The magnetic order is undecided, since the runs disagree on how the lowest states rank."]}, "run_times": {"this_property": ["HSE06 single point with band energies, 2 runs (10 atoms, 96 k-points, bands at 5 k-points, spin-polarised): 4.7 to 17 min each on 16 vCPUs.", "PBEsol+U single point, 7 runs (10 atoms, 24 k-points, spin-polarised): 11 to 93 s each on 4 vCPUs (AMD EPYC), summing to 3.0 min.", "PBEsol+U search for the lowest filling of the orbitals (10 atoms, 24 k-points, spin-polarised, light settings): 3.2 min on 4 vCPUs (AMD EPYC).", "Together these used 6.2 vCPU-hours."]}}